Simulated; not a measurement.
{"formula": "BaMg3Ga2", "space_group": "Immm", "property": "optical response and colour of a metal", "method": {"name": "r²SCAN", "program": "dft", "known_error": "In our tests on 21 metals, its reflectance near 633 nm missed the measured one by 4 percentage points in the median, but by 19 to 28 in copper, TiN and AuAl₂, and in an earlier test by 38 in VN."}, "notes": ["The spectrum is that of independent particles, without local fields or spin–orbit coupling. The free electrons' damping isn't calculated, but taken as 0.1 eV. The transitions between bands are smeared by 0.1 eV, and their lifetimes, which would smooth peaks and dips, are left out.", "A reflectance is a flat surface's at normal incidence, and the colour is that of its mirror reflection in daylight. They and ε are means over polarisations. The film is free-standing and has that mean ε, and the sunlight is AM1.5G. The sphere is far smaller than the wavelength, and a value for a range is a mean over photon energy.", "The lowest plasmon is taken as the first energy at which ε₁ rises through zero with an ε₂ under 2, or under 5 if that zero is sharp. The strongest peak of energy loss can lie far higher. Over 8 eV ε₁ often grazes zero, so the plasmon can be many eV wide, and another zero could have counted. Its energy hasn't been tested against measurement."], "values": {"unscreened_plasma_energy_of_free_electrons_eV": 3.44, "least_unscreened_plasma_energy_over_polarisations_eV": 2.72, "polarisation_of_plasmon_and_onset": "along a", "lowest_plasmon_eV": 11.0, "interband_onset_eV": null, "reflectance_percent": {"450 nm": 65, "550 nm": 64, "633 nm": 60, "650 nm": 60}, "permittivity_at_633_nm": {"ε1": 2.6, "ε2": 32}, "interband_ε2": {"0.5 eV": 24, "0.75 eV": 19, "1 eV": 22, "1.25 eV": 24, "1.5 eV": 31, "2 eV": 32, "3 eV": 15, "5 eV": 2.8}, "colour_CIELAB": {"L*": 83, "a*": -2, "b*": -2, "C*": 3}, "sunlight_absorbed_by_an_opaque_piece_percent": 41, "daylight_through_a_10_nm_film_percent": 13, "width_of_hyperbolic_range_eV": 0.0, "absorption_of_a_small_sphere_in_water_um2_per_um3": {"400 to 700 nm": 11, "700 to 1350 nm": 3.8}, "mean_interband_ε2_from_800_to_2500_nm": 23}, "structure": {"cell": {"a": 4.448, "b": 7.901, "c": 16.824}, "sites": [["Ba", "4i", 0, 0, 0.3956], ["Mg", "4j", 0.5, 0, 0.0822], ["Mg", "8l", 0, 0.186, 0.184], ["Ga", "4g", 0, 0.1804, 0], ["Ga", "4j", 0.5, 0, 0.2423]], "relaxed_in": "r²SCAN", "starting_structure": "a calculated one from the Alexandria database"}, "ground_state": {"method": "r²SCAN", "program": "dft", "energy_above_hull_meV_per_atom": 24, "magnetic_order": "none"}, "notes_on_the_results": {"notes": ["The free electrons' plasma energy is 3.44 eV (4.5 along a, 2.7 along b and 2.8 along c). The plasmon is given for light polarised along a, where the crystal conducts best. That polarisation's ε₁ first rises through zero at 1.02 eV, but with an ε₂ of 15 that is too damped to count as a plasmon. The lowest zero that is sharp, or has little loss, is the plasmon at 11.00 eV.", "Up to 8 eV, the mean ε₂ of the transitions between bands has a local peak of 32 at 1.8 eV. For light polarised along a, the ε₂ of the transitions between bands is already over 1 at 0.3 eV, the lowest energy that is looked at, so no onset is given. A clear window, in which it stays under 1 just above the plasmon, is looked for only where the plasmon lies under 5 eV.", "At 633 nm, by axis, ε is 1.7 + 29i along a, 7.6 + 39i along b and −1.5 + 29i along c. Depending on the polarisation, it reflects 59% along a, 61% along b and 60% along c, a contrast of 2 points.", "The absorption of a small sphere of it in water has no strong, clear peak between 0.5 and 5 eV, but rises to 164 μm² per μm³ by 5 eV. The sphere's plasmon needs ε₁ near −3.5 and a small ε₂.", "From 0.52 eV to 1.01 eV, ε₁ is negative for one polarisation and positive for another, and that is the widest of several such stretches. But to count as hyperbolic it has to be larger in size than ε₂ in both, and no such range is 0.05 eV wide. Within that stretch it comes nearest at 0.74 eV, where ε is −15 + 20i along a, 10 + 18i along b and 20 + 27i along c.", "The remaining notes are on the crystal's structure and ground state.", "Another structure of this formula, one from Alexandria in space group C2/m, lies 15 meV per atom below the crystal."]}, "run_times": {"this_property": ["r²SCAN single point with independent-particle optics (12 atoms, 240 k-points, 120-point k-mesh for the optics, 159 bands, k·p interpolation between the k-points): 66 s on 4 vCPUs (AMD EPYC)."]}}